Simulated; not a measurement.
{"conductor": "RuAl (CsCl type)", "boundary": "Σ27 (115)[1-10] symmetric tilt boundary", "disorientation_deg": 31.6, "series": ["The resistance of grain boundaries in RuAl (CsCl type): symmetric tilt about [1-10]", "The resistance of the Σ27 (115)[1-10] symmetric tilt boundary in cubic conductors"], "method": "Landauer transmission at zero bias between two semi-infinite perfect crystals, from plane-wave PAW DFT in our DFT code, in r²SCAN, PBEsol and LDA, all on one structure. The junction's potential comes from a slab of 166 atoms, with about 15 Å or more of each crystal, k-points that span 38 Å or more, a Gaussian smearing of 0.1 eV and no search for lower electronic states. In PBEsol and LDA the program then solved that slab again with Fermi–Dirac occupations at 300 K, on k-points that it chose for an error of 1% in the resistance. Each crystal's potential comes from a bulk run of its own. The plane waves fade out smoothly around 450 eV in r²SCAN, 360 eV in PBEsol and 450 eV in LDA. The conductance per area, G, is averaged over the electrons' energies at 300 K, with the atoms at rest, and is summed over 258 inequivalent k-points in r²SCAN, which the program refined. With G₁ and G₂ the perfect crystals' ballistic conductances, the specific resistance is 1/G − (1/G₁ + 1/G₂)/2, a formula that takes the arriving electrons' directions to be randomised. G is both spins' sum, as if they mixed freely in the crystals. 1 fΩ m² is 10⁻¹⁵ Ω m². In r²SCAN we left out the program's second self-consistent run, at 300 K and on refined k-points.", "structure_found_by": "The clean boundary is flat, ordered and at 0 K. 370 trials on interatomic potentials, ranked by the learned potential PET-MAD, proposed its forms, at the crystal's own composition. r²SCAN relaxed the best in a periodic bicrystal, whose boundaries are about 12 Å apart, and this is the lowest that ended soundly, or the simplest that ties with it. It was then set between two perfect crystals at r²SCAN's lattice, which were held at the offset of that bicrystal's grains, and r²SCAN relaxed the 18 Å between them again, in a slab with about 7 Å or more of each.", "tests": "On 15 ordered grain boundaries in 11 conductors, 25 Å of each crystal in the slab changed the resistance by at most 0.5%. Relaxing a region about 10 Å thicker around each of those boundaries changed its resistance by at most 2%. As a second code, SIESTA with TBtrans repeated 200 of our smaller ordered boundaries in PBEsol, on the same structures and by the same formula. Of those, 95 had a guest, and 183 were drawn at random. It gave no result on 2 more. Our DFT code's whole resistance differed from SIESTA's by a median 1.3%, and by at most 20%.", "lab_check": "We found no usable measurement of the resistance of a boundary or fault in such a compound. On elemental metals' clean boundaries this method missed its lab check, as in earlier studies, since real polycrystals resisted up to several times as much.", "doubts": ["Some of these results are doubtful; see the notes after them."], "results": {"r²SCAN": {"specific_resistance_fOhm_m2": 0.783, "conductance_per_fOhm_m2": 0.6438, "perfect_crystal's_ballistic_conductance_per_fOhm_m2": 1.3, "percent_of_channels_reflected": 50.4, "specific_resistance_by_spin_fOhm_m2": {"up": 1.64, "down": 1.49}, "program's_estimate_of_the_k_sum's_error_in_the_conductance_percent": 0.7}, "PBEsol": {"specific_resistance_fOhm_m2": 0.701, "conductance_per_fOhm_m2": 0.6804, "perfect_crystal's_ballistic_conductance_per_fOhm_m2": 1.3, "percent_of_channels_reflected": 47.7, "specific_resistance_by_spin_fOhm_m2": {"up": 1.4, "down": 1.4}, "program's_estimate_of_the_k_sum's_error_in_the_conductance_percent": 0.7}, "LDA": {"specific_resistance_fOhm_m2": 0.7, "conductance_per_fOhm_m2": 0.6814, "perfect_crystal's_ballistic_conductance_per_fOhm_m2": 1.3, "percent_of_channels_reflected": 47.7, "specific_resistance_by_spin_fOhm_m2": {"up": 1.4, "down": 1.4}, "program's_estimate_of_the_k_sum's_error_in_the_conductance_percent": 0.7}}, "range_across_methods_as_percent_of_their_mean": 11.4, "resistivity_that_one_such_boundary_across_a_line_every_10_nm_would_add_uOhm_cm": {"r²SCAN": 7.83, "PBEsol": 7.01, "LDA": 7.0}, "copper_calculated_likewise": {"boundary": "Σ5 (210)[001] symmetric tilt boundary", "specific_resistance_fOhm_m2": {"r²SCAN": 0.142, "PBEsol": 0.14, "LAK": 0.146}, "this_boundary's_over_that": {"r²SCAN": 5.5, "PBEsol": 5.0}}, "the_boundary": {"about": "In r²SCAN, for the clean boundary in the periodic bicrystal. A bond joins unlike atoms within 3.23 Å. An atom is disturbed if its neighbours lie, as a root mean square, over a tenth of the shortest bond from their places in either grain.", "lattice_constants_A": [2.983, 2.983, 2.983], "energy_J_m2": 1.733, "excess_volume_A3_per_A2": 0.25, "repeat's_area_A2": 46.2, "the_boundary's_plane_is": "no mirror or glide plane", "disturbed_atoms_per_nm2": 38.9, "net_bonds_missing_per_nm2": 8.7, "shortest_distances_A": {"bicrystal": {"Al–Al": 2.65, "Al–Ru": 2.37, "Ru–Ru": 2.5}, "bulk": {"Al–Al": 2.98, "Al–Ru": 2.58, "Ru–Ru": 2.98}}}, "its_electrons": {"method": "r²SCAN", "percent_reflected_at_0.15_eV_below_the_Fermi_level_at_it_and_0.15_eV_above": [49, 50, 52], "least_and_most_Bader_charge_e": {"between_the_crystals": {"Ru": [-2.35, -1.27], "Al": [1.84, 2.13]}, "in_the_lower_crystal": {"Ru": -2.12, "Al": 2.12}}, "least_and_most_moment_muB": {"Ru": [-0.02, 0.33], "Al": [0.0, 0.0]}}, "structure": {"repeat_in_the_plane_A": [[4.2186, 0.0, 0.0], [-2.1093, 10.9604, 0.0]], "lower_crystal": {"fills_the_heights_below_A": 3.316, "vectors_A": [[4.2186, 0.0, 0.0], [2.1093, 10.9604, 0.0], [2.1093, 2.0297, 0.5741]], "atoms_A": [["Ru", 1.055, 6.086, 4.034], ["Al", 1.055, 7.71, 6.043]]}, "atoms_between_A": [["Ru", 3.164, 4.06, 3.447], ["Al", -1.055, 10.547, 3.742], ["Ru", 1.055, 6.093, 4.03], ["Al", 3.164, 1.61, 4.312], ["Ru", -1.055, 8.118, 4.602], ["Al", 1.055, 3.656, 4.882], ["Ru", 1.055, 10.134, 5.194], ["Al", -1.055, 5.695, 5.474], ["Ru", 1.055, 1.205, 5.745], ["Al", 1.055, 7.709, 6.051], ["Ru", 3.164, 3.245, 6.303], ["Al", -1.055, 9.731, 6.616], ["Ru", 1.055, 5.283, 6.891], ["Al", 3.164, 0.793, 7.189], ["Ru", -1.055, 7.341, 7.51], ["Al", 1.055, 2.815, 7.711], ["Ru", 1.055, 9.317, 8.098], ["Al", 3.164, 4.887, 8.306], ["Ru", 1.055, 0.327, 8.632], ["Al", 1.055, 6.929, 8.927], ["Ru", 3.164, 2.458, 9.144], ["Al", -1.055, 8.934, 9.683], ["Ru", 1.055, 4.451, 9.714], ["Al", 1.055, 10.832, 10.112], ["Ru", -1.055, 6.53, 10.291], ["Al", 1.055, 2.038, 10.436], ["Al", 3.164, 4.189, 11.261], ["Ru", 1.055, 8.469, 11.577], ["Al", 1.055, 6.019, 11.574], ["Ru", -1.055, 10.619, 11.599], ["Ru", 3.164, 1.792, 11.795], ["Ru", -1.055, 6.22, 12.893], ["Al", 1.055, 1.61, 13.051], ["Ru", 1.055, 4.052, 13.144], ["Al", 1.055, 10.552, 13.159], ["Al", -1.055, 8.67, 13.382], ["Ru", 3.164, 2.054, 14.281], ["Al", 1.055, 6.503, 14.286], ["Ru", -1.055, 10.883, 14.708], ["Al", 3.164, 4.517, 14.808], ["Ru", 1.055, 8.914, 15.097], ["Al", 1.055, 2.475, 15.585], ["Ru", -1.055, 6.971, 15.658], ["Al", 3.164, 0.346, 16.138], ["Ru", 1.055, 4.896, 16.279], ["Al", -1.055, 9.314, 16.662], ["Ru", 3.164, 2.873, 16.941], ["Al", 1.055, 7.308, 17.166], ["Ru", 1.055, 0.816, 17.53], ["Al", 3.164, 5.316, 17.715], ["Ru", 1.055, 9.712, 18.073], ["Al", 1.055, 3.274, 18.352], ["Ru", -1.055, 7.7, 18.636], ["Al", 3.164, 1.212, 18.939], ["Ru", 1.055, 5.692, 19.185], ["Al", -1.055, 10.147, 19.506], ["Ru", 3.164, 3.669, 19.778], ["Al", 1.055, 8.114, 20.078], ["Ru", 1.055, 1.638, 20.365], ["Al", -1.055, 6.088, 20.647], ["Ru", 1.055, 10.556, 20.938], ["Al", 1.055, 4.071, 21.22]], "upper_crystal": {"fills_the_heights_above_A": 21.361, "vectors_A": [[-4.2186, 0.0, 0.0], [-2.1093, -10.9604, 0.0], [-2.1093, -2.0297, 0.5741]], "atoms_A": [["Ru", 1.055, 4.875, 16.338], ["Al", 1.055, 3.251, 18.347]]}}, "notes_on_the_results": {"doubts": ["In PBEsol and LDA: the program warned of lost moment.", "In the transmission's longer slab r²SCAN leaves a force of 0.11 eV/Å on a relaxed atom."]}, "run_times": ["r²SCAN relaxation between two leads, in our DFT code (110 atoms): 19 s on one H200.", "transmission in our DFT code, with no result as it passed its time limit: 7,204 s on one H200.", "r²SCAN transmission in our DFT code (166 atoms): 10,145 s on 32 vCPUs (Intel Xeon).", "r²SCAN transmission in our DFT code (166 atoms): 171 s on one H200.", "PBEsol transmission in our DFT code (166 atoms): 4,062 s on one H200.", "LDA transmission in our DFT code (166 atoms): 3,956 s on one H200."]}